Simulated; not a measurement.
{"material": "Fe(110) on Pd₂Si(10−11) (Fe₂P structure)", "family": "metal films on silicides and a germanide", "design": {"metal": "Fe(110)", "substrate": "Pd2Si(10-11)"}, "interface": "Fe(110) on Pd₂Si(10−11) (Fe₂P structure)", "metal_structure": "bcc", "model": "A clean film on a clean face, at 0 K. It is strained to a common cell with at least six of its atoms to a layer, and never to a smaller one or a multiple of that, even where the two lattices match, so it usually meets the face at many different sites. The work of adhesion is the work to part them, or twice the metal's surface energy if that is less. The contact angle follows from it by the Young–Dupré equation.", "method": "r²SCAN+rVV10 with PAW at 450 eV, in the DFT code. The learned potential PET-MAD searched for the face's reconstruction and the film's placing, and DFT relaxed the lowest that it found, with the ceramic's lower half held and the film's outer layers rigid. There is no dipole correction. Each material's crystal and surface energy, and an insulator's band edges, were calculated once beforehand, and aren't among this design's timed runs.", "check_against_measurements": {"summary": "No measurement of wetting was found for these crystals, so the values are unchecked. On insulating oxides and halides, the same method's changes were 0.73 J/m² off, against 0.84 for predicting none.", "properties": {}}, "warnings": ["PET-MAD has no spin and distorts iron films, so this placing is little better than random. A defect left in the film can lower the work by about 0.25 J/m².", "The pair was screened for reactions by a potential with no spin, which can miss this metal's."], "work_of_adhesion_J_per_m2": 3.49, "work_to_part_J_per_m2": 3.49, "work_to_part_before_sides_relax_J_per_m2": 4.04, "work_to_part_by_PET_MAD_J_per_m2": 3.56, "given_back_as_sides_relax_J_per_m2": {"film": 0.06, "ceramic": 0.49}, "contact_angle_degrees": 77, "metal_surface_energy_J_per_m2": 2.84, "ceramic_surface_energy_mean_of_both_faces_J_per_m2": 1.93, "first_layer_above_highest_ceramic_atom_angstrom": 1.87, "first_layer_to_nearest_ceramic_atom": {"Fe–Pd": {"least_angstrom": 2.44, "mean_angstrom": 2.66, "film_atoms": 15, "film_atoms_near_the_least": 12, "near_means_within_angstrom": 0.35}, "Fe–Si": {"least_angstrom": 2.38, "mean_angstrom": 2.62, "film_atoms": 15, "film_atoms_near_the_least": 13, "near_means_within_angstrom": 0.35}}, "in_the_top_angstrom_of_a_cell_of_the_bare_face": "2 Pd and 2 Si", "area_angstrom2": 85.1, "film_principal_strains": [-0.0045, -0.0108], "angle_as_laid_between_film_shortest_in_plane_bond_and_face_shortest_repeat_degrees": 45.6, "k_mesh": [4, 2, 1], "crystals": ["Pd₂Si is indexed in P-62m, with a = 6.460 Å, c = 3.479 Å, as DFT relaxed it. It started from the Crystallography Open Database's entry 9017376, which PET-MAD relaxed first."], "structure_relaxed_by_PET_MAD": {"cell_angstrom": [[-4.493, 5.801, 0.0], [-10.181, -5.801, 0.0], [0.0, 0.0, 26.343]], "elements": ["Pd", "Pd", "Pd", "Pd", "Pd", "Pd", "Si", "Si", "Pd", "Pd", "Si", "Si", "Si", "Si", "Pd", "Pd", "Pd", "Pd", "Pd", "Pd", "Pd", "Pd", "Pd", "Pd", "Si", "Si", "Pd", "Pd", "Si", "Si", "Si", "Si", "Pd", "Pd", "Pd", "Pd", "Pd", "Pd", "Pd", "Pd", "Pd", "Pd", "Si", "Si", "Pd", "Pd", "Si", "Si", "Si", "Si", "Pd", "Pd", "Pd", "Pd", "Fe", "Fe", "Fe", "Fe", "Fe", "Fe", "Fe", "Fe", "Fe", "Fe", "Fe", "Fe", "Fe", "Fe", "Fe", "Fe", "Fe", "Fe", "Fe", "Fe", "Fe", "Fe", "Fe", "Fe", "Fe", "Fe", "Fe", "Fe", "Fe", "Fe", "Fe", "Fe", "Fe", "Fe", "Fe", "Fe", "Fe", "Fe", "Fe", "Fe", "Fe", "Fe", "Fe", "Fe", "Fe", "Fe", "Fe", "Fe", "Fe", "Fe", "Fe", "Fe", "Fe", "Fe", "Fe", "Fe", "Fe", "Fe", "Fe", "Fe"], "positions_angstrom": [[-10.584, -0.358, 5.5], [-3.247, -0.358, 5.5], [-5.583, 1.277, 5.825], [-8.427, -4.524, 5.825], [-11.185, -4.386, 6.166], [-8.341, 1.415, 6.166], [-9.874, -2.426, 6.376], [-7.03, 3.374, 6.376], [-12.352, -1.913, 6.878], [-5.015, -1.913, 6.878], [-3.288, 1.673, 6.707], [-10.625, 1.673, 6.707], [-14.265, -0.186, 7.255], [-6.928, -0.186, 7.255], [-4.877, 3.381, 7.457], [-7.721, -2.42, 7.457], [-9.458, -0.333, 8.05], [-2.121, -0.333, 8.05], [-4.834, 0.491, 8.306], [-12.172, 0.491, 8.306], [-10.018, -3.676, 8.591], [-7.174, 2.124, 8.591], [-2.618, 2.236, 9.062], [-9.955, 2.236, 9.062], [-11.46, -1.576, 9.264], [-4.123, -1.576, 9.264], [-3.955, 4.643, 9.666], [-6.177, -1.407, 10.697], [-4.962, 2.434, 9.838], [-7.695, -3.276, 9.917], [-1.292, 0.487, 10.189], [-8.62, 0.507, 10.237], [-9.398, -1.746, 10.558], [-6.62, 4.075, 10.622], [-3.804, 0.549, 10.886], [-11.064, 0.478, 10.969], [-6.633, 1.346, 11.085], [-9.335, -4.632, 11.084], [-11.781, -3.448, 11.708], [-9.098, 2.295, 12.057], [-4.265, 3.137, 12.436], [-7.587, -3.12, 12.666], [-12.703, -1.229, 11.562], [-5.91, -1.58, 13.223], [-8.109, -0.321, 12.722], [-0.995, -0.181, 12.798], [-9.88, -3.715, 13.508], [-6.615, 2.798, 13.257], [-2.994, 1.182, 13.26], [-10.441, 0.874, 13.394], [-10.685, -1.459, 13.102], [-3.565, -1.183, 12.998], [-5.426, 0.748, 13.258], [-8.392, -5.666, 13.396], [-6.963, 5.711, 15.175], [-5.381, 3.921, 15.071], [-8.536, 7.716, 15.146], [-9.432, 5.089, 15.281], [-7.832, 3.326, 15.201], [-11.045, 7.144, 15.387], [-11.831, 4.327, 15.095], [-10.152, 2.505, 14.97], [-8.829, 0.354, 15.141], [-14.246, 3.779, 15.384], [-12.734, 1.913, 15.314], [-11.237, -0.059, 15.391], [-16.227, 2.322, 14.946], [-14.724, 0.362, 15.155], [-13.199, -1.642, 15.074], [-7.043, 7.299, 16.95], [-5.57, 5.322, 17.007], [-4.05, 3.431, 16.979], [-9.424, 6.692, 17.03], [-7.938, 4.743, 17.039], [-6.383, 2.918, 17.0], [-11.797, 5.705, 16.971], [-10.314, 3.814, 16.971], [-8.729, 1.933, 16.885], [-14.158, 5.29, 17.056], [-12.655, 3.364, 17.035], [-11.112, 1.506, 16.995], [-16.226, 3.877, 16.825], [-14.734, 1.982, 16.838], [-13.195, 0.054, 16.851], [-6.904, 5.853, 18.824], [-5.407, 3.919, 18.824], [-8.402, 7.786, 18.824], [-9.24, 5.079, 18.824], [-7.742, 3.146, 18.824], [-10.738, 7.013, 18.824], [-11.576, 4.306, 18.824], [-10.078, 2.372, 18.824], [-8.58, 0.439, 18.824], [-13.912, 3.532, 18.824], [-12.414, 1.599, 18.824], [-10.916, -0.335, 18.824], [-16.248, 2.759, 18.824], [-14.75, 0.825, 18.824], [-13.252, -1.108, 18.824], [-6.485, 7.206, 20.843], [-4.988, 5.272, 20.843], [-3.49, 3.339, 20.843], [-8.821, 6.433, 20.843], [-7.323, 4.499, 20.843], [-5.826, 2.566, 20.843], [-11.157, 5.659, 20.843], [-9.659, 3.726, 20.843], [-8.161, 1.792, 20.843], [-13.493, 4.886, 20.843], [-11.995, 2.952, 20.843], [-10.497, 1.019, 20.843], [-15.829, 4.112, 20.843], [-14.331, 2.179, 20.843], [-12.833, 0.245, 20.843]]}, "structure_relaxed_by_DFT": {"cell_angstrom": [[-4.493, 5.801, 0.0], [-10.181, -5.801, 0.0], [0.0, 0.0, 26.343]], "elements": ["Pd", "Pd", "Pd", "Pd", "Pd", "Pd", "Si", "Si", "Pd", "Pd", "Si", "Si", "Si", "Si", "Pd", "Pd", "Pd", "Pd", "Pd", "Pd", "Pd", "Pd", "Pd", "Pd", "Si", "Si", "Pd", "Pd", "Si", "Si", "Si", "Si", "Pd", "Pd", "Pd", "Pd", "Pd", "Pd", "Pd", "Pd", "Pd", "Pd", "Si", "Si", "Pd", "Pd", "Si", "Si", "Si", "Si", "Pd", "Pd", "Pd", "Pd", "Fe", "Fe", "Fe", "Fe", "Fe", "Fe", "Fe", "Fe", "Fe", "Fe", "Fe", "Fe", "Fe", "Fe", "Fe", "Fe", "Fe", "Fe", "Fe", "Fe", "Fe", "Fe", "Fe", "Fe", "Fe", "Fe", "Fe", "Fe", "Fe", "Fe", "Fe", "Fe", "Fe", "Fe", "Fe", "Fe", "Fe", "Fe", "Fe", "Fe", "Fe", "Fe", "Fe", "Fe", "Fe", "Fe", "Fe", "Fe", "Fe", "Fe", "Fe", "Fe", "Fe", "Fe", "Fe", "Fe", "Fe", "Fe", "Fe", "Fe"], "positions_angstrom": [[-10.584, -0.358, 5.5], [-3.247, -0.358, 5.5], [-5.583, 1.277, 5.825], [-8.427, -4.524, 5.825], [-11.185, -4.386, 6.166], [-8.341, 1.415, 6.166], [-9.874, -2.426, 6.376], [-7.03, 3.374, 6.376], [-12.352, -1.913, 6.878], [-5.015, -1.913, 6.878], [-3.288, 1.673, 6.707], [-10.625, 1.673, 6.707], [-14.265, -0.186, 7.255], [-6.928, -0.186, 7.255], [-4.877, 3.381, 7.457], [-7.721, -2.42, 7.457], [-9.458, -0.333, 8.05], [-2.121, -0.333, 8.05], [-4.834, 0.491, 8.306], [-12.172, 0.491, 8.306], [-10.018, -3.676, 8.591], [-7.174, 2.124, 8.591], [-2.618, 2.236, 9.062], [-9.955, 2.236, 9.062], [-11.46, -1.576, 9.264], [-4.123, -1.576, 9.264], [-3.992, 4.668, 9.661], [-6.197, -1.434, 10.695], [-4.96, 2.439, 9.81], [-7.697, -3.263, 9.887], [-1.297, 0.475, 10.197], [-8.604, 0.537, 10.197], [-9.325, -1.683, 10.53], [-6.616, 4.052, 10.66], [-3.777, 0.508, 10.88], [-11.026, 0.543, 10.979], [-6.572, 1.263, 11.042], [-9.294, -4.617, 11.068], [-11.726, -3.386, 11.638], [-9.002, 2.355, 11.991], [-4.276, 3.168, 12.366], [-7.593, -3.04, 12.736], [-12.662, -1.199, 11.495], [-5.801, -1.582, 13.152], [-8.011, -0.216, 12.881], [-0.928, -0.105, 12.894], [-9.903, -3.726, 13.318], [-6.721, 2.614, 13.101], [-2.93, 1.261, 13.189], [-10.441, 0.976, 13.354], [-10.559, -1.394, 13.03], [-3.406, -1.185, 13.151], [-5.279, 0.73, 13.237], [-8.359, -5.684, 13.376], [-7.072, 5.914, 15.292], [-5.654, 3.922, 15.085], [-8.59, 7.825, 15.234], [-9.443, 5.103, 15.344], [-7.967, 3.148, 15.279], [-11.023, 7.059, 15.307], [-11.773, 4.405, 15.188], [-10.292, 2.498, 15.172], [-8.854, 0.505, 15.226], [-14.064, 3.576, 15.258], [-12.565, 1.699, 15.323], [-11.138, -0.312, 15.365], [-16.387, 2.734, 15.08], [-14.886, 0.805, 15.295], [-13.49, -1.229, 15.304], [-6.666, 7.234, 17.279], [-5.185, 5.27, 17.26], [-3.692, 3.332, 17.299], [-9.032, 6.476, 17.298], [-7.53, 4.534, 17.287], [-6.035, 2.618, 17.277], [-11.368, 5.688, 17.295], [-9.869, 3.746, 17.289], [-8.366, 1.822, 17.293], [-13.704, 4.924, 17.287], [-12.196, 3.012, 17.292], [-10.698, 1.077, 17.292], [-16.03, 4.095, 17.267], [-14.513, 2.191, 17.285], [-13.023, 0.249, 17.298], [-7.102, 5.877, 19.316], [-5.604, 3.943, 19.316], [-8.6, 7.81, 19.316], [-9.438, 5.104, 19.316], [-7.94, 3.17, 19.316], [-10.935, 7.037, 19.316], [-11.773, 4.33, 19.316], [-10.276, 2.397, 19.316], [-8.778, 0.463, 19.316], [-14.109, 3.557, 19.316], [-12.611, 1.623, 19.316], [-11.114, -0.31, 19.316], [-16.445, 2.783, 19.316], [-14.947, 0.85, 19.316], [-13.45, -1.084, 19.316], [-6.683, 7.23, 21.334], [-5.185, 5.297, 21.334], [-3.687, 3.363, 21.334], [-9.018, 6.457, 21.334], [-7.521, 4.523, 21.334], [-6.023, 2.59, 21.334], [-11.354, 5.684, 21.334], [-9.857, 3.75, 21.334], [-8.359, 1.816, 21.334], [-13.69, 4.91, 21.334], [-12.192, 2.977, 21.334], [-10.695, 1.043, 21.334], [-16.026, 4.137, 21.334], [-14.528, 2.203, 21.334], [-13.03, 0.27, 21.334]]}, "run_times": ["search of a film's placings with PET-MAD (114 atoms): 190 s on 16 vCPUs (AMD EPYC).", "r²SCAN+rVV10 relaxation of a slab (114 atoms): 1,314 s on 60 vCPUs (AMD EPYC).", "r²SCAN+rVV10 relaxation of a slab, 5 runs (54 to 60 atoms): 52 to 1,096 s each on 16 vCPUs (AMD EPYC, Intel Xeon)."]}